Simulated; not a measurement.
{"property": "binding energies and charge levels of a defect pair", "host": "α-quartz SiO₂", "formula": "SiO2", "space_group": "P3_221", "defect": "C on a site of Si next to an interstitial F", "symbol": "C_Si–F_i", "method": "The defects' values and the gaps are calculated by DFT, and not measured. The main ones are the hybrid HSE06's, with PBE0's and r²SCAN's beside them where those were obtained. The program is the DFT code, a plane-wave PAW code, at 420 eV, with one mean-value k-point in each supercell. In every functional the cell is held at r²SCAN's lattice, and the host's sites and the distances between them are r²SCAN's. At each charge r²SCAN relaxed many starts in the small cell (sites, bonds made or broken, spins and random moves), and the best of those in the main cell. HSE06 then relaxed the best few at the charges that might be stable, with further starts where a carrier might settle on one atom. PBE0, whose gap is wider, relaxed HSE06's lowest states again. Charged cells have Kumagai and Oba's correction (Phys. Rev. B 89, 195205), by our own code, with the static permittivity. Band edges are the perfect crystal's in the same functional, a hybrid's from a coarse mesh plus r²SCAN's change to a fine one, and they aren't shifted to the measured gap. As a check of the size, r²SCAN's lowest structures were relaxed again in the large cell. There is no spin–orbit coupling, dispersion term or vibrational energy. Each run's spin is collinear and fixed. Open shells with no net spin were tried only on dangling bonds in a covalent crystal, or where some moments had turned over by themselves. Holes on separate anions were mostly tried only with parallel spins, so their net spin is undecided.", "known_error": "Against 60 measured levels of pairs, most of them in Si and none a deep one in an oxide, this method's HSE06 missed by 0.09 eV on average and by at most 0.42, so close levels or spins may be in the wrong order, and 14 of the 60 came out metastable or at or beyond a band's edge. Against 18 measured binding energies HSE06 missed by 0.21 eV on average and by at most 0.74, nearly always binding too strongly. Other functionals' values weren't checked against measurements. Levels in wide-gap oxides and nitrides are probably less sure, since they move with the share of exact exchange. The large cell moved about 95% of r²SCAN's levels and bindings by 0.09 eV or less, though it tends to move a layered host's further. Searching 61 defects again, with three times the random moves, found a lower state in HSE06 for 5 of them, by 0.2 to 0.5 eV, and at 7 of 183 stable charges.", "definitions": "The two parts are nearest neighbours of their kinds of site, and an interstitial lies beside its partner or on an atom beside it. A binding energy is the separate parts' energy less the pair's, so it's positive where they attract. At a fixed charge the parts share it in the cheapest way that their counted states allow, which may leave a hole (h⁺) or an electron (e⁻) to the crystal. At a given Fermi level each has its own stable charge, and electrons come and go at that level. A neutral defect is the lowest of its neutral state and its charged ones with their carriers given to the crystal, at the band's edge or self-trapped. Each charge has the lowest sites, shape and spin that were found for it, so a level may join states on unlike sites. Levels are thermodynamic. Stable charges, structures and unlabelled values are HSE06's. A level at or just beyond an edge is of a localised state, and may lie inside the real gap, above all where HSE06's is too narrow. Another functional's values are for the same charges, from its own valence band, and may lie outside its own gap. They're left out where no such state was obtained in it, or its lowest isn't counted. A state isn't counted if a carrier has over 30% of its weight spread on the far half of the atoms, so shallow, hydrogen-like levels are missing, and such a donor or acceptor shows as charged across the gap. Nor is one in which the host breaks down at an extreme charge, by joining its anions with more holes than the parts bring or by further atoms leaving their sites, though most that have a milder charge's shape do count, as do most pairs with v_O at +2. Such states weren't searched in full. A state's energy is its cell's less the perfect cell's, with its electrons exchanged at the valence band's top and no reservoir for its atoms. Its nearest atoms are in Å from its middle. An atom's moment is the spin in its share of the cell, which can be a neighbour's dangling bond's. A small v is a vacancy.", "notes_with_values_in_HSE06_unless_they_name_another_method": ["Some of these results are doubtful; see the notes after them."], "band_gap_eV": {"HSE06": 7.78, "PBE0": 8.55, "r2SCAN": 6.6}, "binding_energies": {"at_fixed_charge": [{"reaction": "C_Si(0) + F_i(+1) → C_Si–F_i(+1)", "binding_eV": {"HSE06": 1.86, "PBE0": 1.86, "r2SCAN": 1.9, "r2SCAN_in_the_large_cell": 1.84}}, {"reaction": "C_Si(0) + F_i(0) → C_Si–F_i(0)", "binding_eV": {"HSE06": 1.04, "PBE0": 1.04, "r2SCAN": 0.99, "r2SCAN_in_the_large_cell": 1.0}}, {"reaction": "C_Si(0) + F_i(-1) + e⁻ → C_Si–F_i(-2)", "binding_eV": {"HSE06": -0.63}}, {"reaction": "C_Si(-2) + F_i(-1) → C_Si–F_i(-3)", "doubt": "Undecided, since in HSE06 it would move by -0.5 eV with the rearranged states that aren't counted.", "binding_eV": {"HSE06": -0.7, "PBE0": -0.7, "r2SCAN": -0.66, "r2SCAN_in_the_large_cell": -0.53}}], "by_fermi_level_in_HSE06": [{"fermi_level": "the valence band's top", "reaction": "C_Si(+1) + F_i(+1) + e⁻ → C_Si–F_i(+1)", "binding_eV": {"HSE06": 1.06}}, {"fermi_level": "mid-gap", "reaction": "C_Si(0) + F_i(-1) → C_Si–F_i(0) + e⁻", "binding_eV": {"HSE06": -0.81}}, {"fermi_level": "the conduction band's bottom", "reaction": "C_Si(-2) + F_i(-1) → C_Si–F_i(-3)", "doubt": "Undecided, since in HSE06 it would move by -0.5 eV with the rearranged states that aren't counted.", "binding_eV": {"HSE06": -0.7}}], "between_neutral_defects_in_HSE06": {"binding_eV": {"HSE06": 1.04}, "with_their_carriers_in_the_crystal": []}}, "stable_charges_in_HSE06": [1, 0, -2, -3], "charge_transition_levels": [{"transition": "(+1/0)", "above_valence_band_eV": {"HSE06": 1.7, "PBE0": 2.1, "r2SCAN": 0.79, "r2SCAN_in_the_large_cell": 0.76}, "below_conduction_band_in_HSE06_eV": 6.08}, {"transition": "(0/-2)", "above_valence_band_eV": {"HSE06": 5.75, "PBE0": 6.14, "r2SCAN": 4.8, "r2SCAN_in_the_large_cell": 4.82}, "below_conduction_band_in_HSE06_eV": 2.04}, {"transition": "(-2/-3)", "above_valence_band_eV": {"HSE06": 7.53, "PBE0": 7.93, "r2SCAN": 6.59, "r2SCAN_in_the_large_cell": 6.49}, "below_conduction_band_in_HSE06_eV": 0.26}], "parts_alone": {"C_Si": {"stable_charges_in_HSE06": [1, 0, -2], "charge_transition_levels": [{"transition": "(+1/0)", "above_valence_band_eV": {"HSE06": 0.8, "PBE0": 1.2, "r2SCAN": 0.06, "r2SCAN_in_the_large_cell": 0.04}, "below_conduction_band_in_HSE06_eV": 6.98}, {"transition": "(0/-2)", "above_valence_band_eV": {"HSE06": 7.62, "PBE0": 8.01, "r2SCAN": 6.61, "r2SCAN_in_the_large_cell": 6.65}, "below_conduction_band_in_HSE06_eV": 0.16}], "levels_of_metastable_charges_between": [{"transition": "(-1/-2)", "above_valence_band_eV": {"HSE06": 7.36, "PBE0": 7.76, "r2SCAN": 6.46, "r2SCAN_in_the_large_cell": 6.46}, "below_conduction_band_in_HSE06_eV": 0.42}]}, "F_i": {"stable_charges_in_HSE06": [1, 0, -1], "charge_transition_levels": [{"transition": "(+1/0)", "above_valence_band_eV": {"HSE06": 0.88, "PBE0": 1.27, "r2SCAN": -0.11, "r2SCAN_in_the_large_cell": -0.09}, "below_conduction_band_in_HSE06_eV": 6.9}, {"transition": "(0/-1)", "above_valence_band_eV": {"HSE06": 2.05, "PBE0": 2.44, "r2SCAN": 1.3, "r2SCAN_in_the_large_cell": 1.3}, "below_conduction_band_in_HSE06_eV": 5.74}]}}, "states": [{"method": "HSE06", "charge": 2, "stable_for_fermi_levels_eV": null, "net_spin_μB": 1, "structure": "One C lies 0.84 Å from a 4-fold site of Si, with 3 O at 1.27 to 1.28 Å. One F lies between the sites, with 1 O at 1.37 Å. Those two atoms are 3.09 Å apart. Its largest moments, in μB, are 0.26 on O and 0.10 on F.", "energy_eV": {"HSE06": -414.039}, "of_which_Kumagai_Oba_correction_eV": 1.291}, {"method": "HSE06", "charge": 1, "stable_for_fermi_levels_eV": [0.0, 1.7], "net_spin_μB": 0, "structure": "One C lies 0.84 Å from a 4-fold site of Si, with 3 O at 1.27 to 1.28 Å. One F lies between the sites, with 1 O at 1.41 Å. Those two atoms are 3.01 Å apart.", "energy_eV": {"HSE06": -414.851}, "of_which_Kumagai_Oba_correction_eV": 0.348, "nearest_atoms": ["C 1.31 -0.64 -0.38", "F -1.31 0.64 0.38", "O 1.65 0.23 -1.23", "O 1.98 -0.80 0.70", "O 0.30 -1.40 -0.61", "O -0.02 1.01 0.83"], "next_state_found": {"method": "HSE06", "higher_by_eV": {"HSE06": 0.12}, "net_spin_μB": 0, "structure": "One C lies 0.75 Å from a 4-fold site of Si, with 3 O at 1.27 to 1.28 Å. One F lies between the sites, with 1 O at 1.41 Å. Those two atoms are 2.85 Å apart."}}, {"method": "HSE06", "charge": 0, "stable_for_fermi_levels_eV": [1.7, 5.75], "net_spin_μB": 1, "structure": "One O lies between the sites, with 1 C at 1.35 Å, 3 O at 2.04 to 2.31 Å and 1 F at 2.17 Å. One C lies 0.45 Å from a 4-fold site of Si, with 4 O at 1.35 to 1.39 Å. One F lies 0.83 Å from a 2-fold site of O, with 1 Si at 1.58 Å. Its largest moments, in μB, are 0.80 on O and 0.16 on O.", "energy_eV": {"HSE06": -413.147}, "of_which_Kumagai_Oba_correction_eV": 0, "nearest_atoms": ["O 0.61 -0.23 0.50", "C -0.66 -0.41 0.91", "F 0.05 0.64 -1.41", "O -1.39 0.74 1.12", "O -1.44 -1.21 0.11", "O -0.35 -1.01 2.13", "Si 0.75 2.06 -1.51"], "next_state_found": {"method": "HSE06", "higher_by_eV": {"HSE06": 0.02}, "net_spin_μB": 1, "structure": "One O lies between the sites, with 1 C at 1.35 Å, 3 O at 2.05 to 2.27 Å, 1 F at 2.16 Å and 1 Si at 2.52 Å. One C lies 0.46 Å from a 4-fold site of Si, with 4 O at 1.35 to 1.41 Å. One F lies between the sites, with 1 Si at 1.59 Å. A 2-fold site of O is empty, 1.08 Å from the O, 2.00 Å from the C and 1.10 Å from the F. Its largest moments, in μB, are 0.77 on O and 0.18 on O."}}, {"method": "HSE06", "charge": -2, "stable_for_fermi_levels_eV": [5.75, 7.53], "net_spin_μB": 1, "structure": "One O lies between the sites, with 1 C at 1.33 Å, 1 Si at 1.69 Å and 1 O at 2.21 Å. One F lies between the sites, with 1 Si at 1.69 Å. One C lies 0.47 Å from a 4-fold site of Si, with 3 O at 1.33 to 1.40 Å. A 2-fold site of O is empty, 1.19 Å from the O, 1.64 Å from the F and 1.65 Å from the C. Its largest moments, in μB, are 0.68 on C and 0.10 on O.", "energy_eV": {"HSE06": -401.651}, "of_which_Kumagai_Oba_correction_eV": 1.38, "nearest_atoms": ["O 0.49 -0.28 0.62", "F -1.53 0.74 0.05", "C 0.97 -0.91 -0.44", "O 2.15 -1.52 -0.13", "Si -0.16 1.26 0.89", "O 0.07 -1.79 -1.06", "O 1.86 -0.25 -2.67"], "next_state_found": {"method": "HSE06", "higher_by_eV": {"HSE06": 2.34}, "net_spin_μB": 1, "structure": "One C lies between the sites, with 2 O at 1.25 to 1.31 Å and 1 Si at 2.07 Å. One F lies between the sites, with 1 Si at 1.67 Å. A 4-fold site of Si is empty, 2.11 Å from the C and 2.90 Å from the F. Those two atoms are 3.46 Å apart. Its largest moments, in μB, are 0.70 on O and 0.25 on O."}}, {"method": "HSE06", "charge": -3, "stable_for_fermi_levels_eV": [7.53, 7.78], "net_spin_μB": 0, "structure": "One C lies between the sites, with 2 O at 1.25 to 1.31 Å and 1 Si at 2.10 Å. One F lies between the sites, with 1 Si at 1.67 Å. A 4-fold site of Si is empty, 2.00 Å from the C and 3.01 Å from the F. Those two atoms are 3.43 Å apart.", "energy_eV": {"HSE06": -394.126}, "of_which_Kumagai_Oba_correction_eV": 3.086, "nearest_atoms": ["C 1.33 -0.11 0.85", "F -1.87 0.84 0.04", "O 0.30 0.23 0.22", "O 1.82 -1.24 0.41", "Si -0.63 1.57 0.89", "O 1.67 -0.34 -2.38", "O -0.78 -2.33 -1.08", "Si 1.85 1.18 2.43"], "next_state_found": {"method": "HSE06", "higher_by_eV": {"HSE06": 0.09}, "net_spin_μB": 0, "structure": "One O lies between the sites, with 1 C at 1.38 Å and 1 Si at 1.66 Å. One O lies between the sites, with 1 C at 1.41 Å and 1 Si at 1.71 Å. One C lies 0.86 Å from a 2-fold site of O, with 3 O at 1.38 to 1.45 Å and 1 Si at 1.85 Å. One F lies between the sites, with 1 Si at 1.67 Å. A 4-fold site of Si is empty, 1.38 Å from the O, 1.74 Å from the O and 1.04 Å from the C. A 2-fold site of O is empty, 1.23 Å from the O, 3.15 Å from the O and 2.14 Å from the C. The two empty sites are 1.61 Å apart."}}, {"method": "HSE06", "charge": -4, "stable_for_fermi_levels_eV": null, "net_spin_μB": 1, "structure": "One C lies between the sites, with 2 O at 1.35 to 1.38 Å and 1 Si at 1.93 Å. One F lies between the sites, with 1 Si at 1.70 Å. A 4-fold site of Si is empty, 2.13 Å from the C and 3.00 Å from the F. Those two atoms are 3.59 Å apart. Its largest moments, in μB, are 0.67 on C and 0.12 on O.", "energy_eV": {"HSE06": -385.087}, "of_which_Kumagai_Oba_correction_eV": 5.489}], "search": {"charges_tried": [-5, -4, -3, -2, -1, 0, 1, 2, 3], "r2SCAN_relaxations_in_the_small_cell": 640, "r2SCAN_relaxations_in_the_main_cell": 62, "HSE06_relaxations": 27}, "host_crystal": {"lattice": "relaxed in r²SCAN", "primitive_cell_Å": ["4.9208 0.0000 0.0000", "-2.4604 4.2615 0.0000", "0.0000 0.0000 5.4165"], "atoms_Å": ["Si 2.3079 0.0000 3.6110", "Si -1.1539 1.9987 1.8055", "Si 1.3064 2.2628 0.0000", "O -1.0889 3.1153 2.9720", "O 0.3069 1.7608 1.1665", "O 0.7820 3.6469 4.7775", "O 3.2424 0.6146 2.4444", "O 1.3715 1.1462 4.2499", "O 2.7673 2.5007 0.6389"], "static_permittivity_in_r2SCAN_xx_yy_zz": [4.4, 4.4, 4.6], "supercells": {"small": {"atoms": 72, "nearest_image_Å": 10.1}, "main": {"atoms": 144, "nearest_image_Å": 13, "matrix": [[-2, 1, 0], [-2, -3, 0], [2, 1, 2]], "k_point": [0.23, -0.23, -0.25]}, "large": {"atoms": 288, "nearest_image_Å": 16.9}}}, "notes_on_the_results": {"notes_with_values_in_HSE06_unless_they_name_another_method": ["C_Si–F_i(+1) is metastable: in r²SCAN the same atoms are 1.37 eV lower as another defect, which isn't counted and wasn't itself searched. There: One O lies between the sites, with 1 C at 1.30 Å and 1 O at 1.43 Å. One C lies 0.89 Å from a 4-fold site of Si, with 3 O at 1.26 to 1.30 Å. One F lies on a 2-fold site of O, with 1 Si at 1.59 Å.", "C_Si–F_i(0) is metastable: in r²SCAN the same atoms are 0.48 eV lower as another defect, which isn't counted and wasn't itself searched. There: One O lies between the sites, with 1 C at 1.22 Å, 6 O at 2.19 to 2.77 Å and 1 Si at 2.37 Å. One C lies 0.94 Å from a 4-fold site of Si, with 3 O at 1.22 to 1.32 Å. One F lies on a 2-fold site of O, with 1 Si at 1.58 Å. Its largest moments, in μB, are 0.82 on O and 0.10 on O.", "C_Si–F_i(-3) has more electrons than such parts usually hold, near the conduction band, so some may be the host's own.", "C_Si–F_i(-3) has a charge correction of 3.1 eV, so its energy is less sure.", "C_Si–F_i(-3) fits a point charge poorly, so its correction may be off by 0.2 eV, by a rough estimate.", "In r²SCAN, at some Fermi levels, the atoms of C_Si–F_i are lower as another defect of charge -1, which isn't counted. There: One C lies between the sites, with 4 O at 1.32 to 1.44 Å. One F lies 0.42 Å from a 2-fold site of O, with 1 Si at 1.57 Å. One O lies between the sites, with 1 C at 1.32 Å, 1 Si at 1.88 Å and 5 O at 2.24 to 2.44 Å. A 4-fold site of Si is empty, 1.26 Å from the C, 1.91 Å from the F and 2.58 Å from the O.", "No state of C_Si–F_i(-1) was found, as each relaxation that ended had changed it into other defects or distorted the whole cell.", "C_Si–F_i(+2) has a state in which atoms of the host have joined or left their sites, which isn't counted, whether the host or a guest holds the further holes. It would lie under the less positive charges for a Fermi level below 1.00 eV.", "C_Si(-2) has more electrons than such parts usually hold, near the conduction band, so some may be the host's own.", "C_Si(-2) has a state in which atoms of the host have left their sites, which isn't counted, whether the host or a guest holds the further electrons. It would lie under the more positive charges for a Fermi level above 7.39 eV. The state that is given lies 0.45 eV above it.", "C_Si(+2) has a state in which atoms of the host have joined or left their sites, which isn't counted, whether the host or a guest holds the further holes. It would lie under the less positive charges for a Fermi level below 0.59 eV.", "F_i(+1) is metastable: in r²SCAN the same atoms are 0.52 eV lower as another defect, which isn't counted and wasn't itself searched. There: One O lies between the sites, with 1 O at 1.52 Å and 1 Si at 1.65 Å. One F lies 0.48 Å from a 2-fold site of O, with 2 Si at 1.69 to 1.83 Å. Those two atoms are 2.38 Å apart.", "F_i(+1) is metastable: in HSE06 the same atoms are 0.21 eV lower as another defect, which isn't counted and wasn't itself searched. There: One O lies between the sites, with 1 O at 1.45 Å and 1 Si at 1.62 Å. One F lies 0.62 Å from a 2-fold site of O, with 2 Si at 1.72 Å. Those two atoms are 2.37 Å apart. Of the host's other atoms, these have drawn apart: Si–O from 1.61 to 2.31 Å.", "In r²SCAN, at some Fermi levels, the atoms of F_i are lower as another defect of charge +1, which isn't counted. There: One O lies between the sites, with 1 O at 1.52 Å and 1 Si at 1.65 Å. One F lies 0.48 Å from a 2-fold site of O, with 2 Si at 1.69 to 1.83 Å. Those two atoms are 2.38 Å apart."]}, "run_times": ["search of many r²SCAN relaxations, four at a time, in the small cell, 12 runs (72 to 73 atoms): 802 to 2,273 s each on 16 vCPUs (AMD EPYC, Intel Xeon).", "r²SCAN relaxation, in the main cell, 63 runs: 29 to 646 s each on 8 vCPUs (AMD EPYC, Intel Xeon).", "HSE06 band edges, in the primitive cell (9 atoms): 14 s on 32 vCPUs (AMD EPYC).", "r²SCAN band edges, in the primitive cell, 2 runs (9 atoms): 5 to 16 s each on 32 vCPUs (AMD EPYC).", "HSE06 relaxation, in the main cell, 28 runs: 5 to 21 s each on one H100.", "HSE06 relaxation, in the main cell, which ended unfinished: 25 s on one H100.", "r²SCAN relaxation, in the large cell: 27 s on 32 vCPUs (AMD EPYC).", "r²SCAN relaxation, in the large cell, 4 runs: 6 to 9 s each on one H100.", "PBE0 relaxation, in the main cell, 5 runs: 5 to 9 s each on one H100.", "PBE0 band edges, in the primitive cell (9 atoms): 12 s on 32 vCPUs (AMD EPYC)."]}